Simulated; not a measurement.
{"property": "formation energy and charge levels of a defect in a 2D semiconductor or insulator", "host": "monolayer WS₂ (2H) under 2% biaxial compression", "formula": "WS2", "defect": "an interstitial of C inside the layer", "symbol": "C_i", "series": ["Interstitials in monolayer WS₂ under 2% biaxial compression, with what is put in changing", "C_i in monolayer WS₂, with the biaxial strain changing"], "method": "Plane-wave PAW DFT in our DFT code, on a free-standing monolayer that repeats only in its plane, with no symmetry and no vibrations. r²SCAN+rVV10 made 91 rough relaxations in a cell of 48 sites at one k-point, from different sites, remade bonds, random moves and net spins, and from the lowest neutral shapes among 120 relaxations in a learned potential. The search had no starts from the learned potential PET-MAD. In 3,051 other cases its starts gave a neutral form over 0.1 eV (4% of a typical gap) below the other first starts' in 1.0%, and such a form of another defect in 2.4%. That test covered only neutral states. r²SCAN+rVV10 relaxed the lowest few at each charge in the main cell of 108 sites at Γ, and HSE06, which has no dispersion here, relaxed the lowest few of those, and each charge's shape at the next. r²SCAN+rVV10 also tried HSE06's lowest. rev-vdW-DF2 relaxed only r²SCAN+rVV10's lowest, or failing that HSE06's. Each of these three functionals has its own lattice, which is strained and held. Forces were brought under 0.025 eV/Å. The charges from −2 to +2 were tried. The screened hybrid is a single point on HSE06's structure. It is r²SCAN with a share of exact exchange that follows the sheet's calculated screening, from 7% at short range to 100% at long range. Spin–orbit coupling is only in the values that name it, which are single points with any moment along the normal. Each listed charge's lowest state in the main cell was tested by our DFT code's search for lower electronic states. A charged cell is corrected to a lone defect by our own form of the dielectric-slab correction (after Komsa and others, Phys. Rev. X 4, 031044), with r²SCAN+rVV10's static polarisabilities and the far atoms' potentials.", "lab_check_and_known_error": "This kind missed its lab check for levels, sites and ionisation energies, and passed it for the type of doping. The levels were measured by tunnelling in Mo and W dichalcogenides on substrates, while these sheets are free, and are themselves uncertain by 0.1 to 0.35 eV. With spin–orbit shifts added, HSE06's one-electron levels missed 21 measured depths by 0.30 eV on average (14% of the gap, against a mark of 10%), mostly by being shallower, and ordered 87% of clearly different pairs rightly. Its charge transition levels missed 12 by 0.29 eV (15%), the screened hybrid's by 0.27 (14%), and both ordered only 55% rightly. HSE06 had the measured type of doping in 24 of 26 cases, and the site, shape or spin in 10 of 14, some of them measured on thicker crystals, and two hosts' ionisation energies missed by 3% on average. Before doubtful measurements were set aside those were 25 of 29, 10 of 15 and, for three hosts, 6%. No formation energy was checked against a measurement. In r²SCAN+rVV10, and mostly in Mo and W dichalcogenides, a cell about twice as large moved formation energies and levels by 0.02 eV on average (under 1% of the mean energy or gap), though a shallow carrier's can move by 0.2. In that functional VASP repeated 49 formation energies to 0.02 eV on average (0.7% of their mean size), and 99 levels to under 0.01 eV (0.3% of the gap). In 59 cases from across this kind, a search with three times the starts found an HSE06 state that was over 0.1 eV lower (4% of a typical gap) at 10 of 195 charges, by up to 0.85 eV, though at none in a Mo or W dichalcogenide.", "definitions": "A defect counts as named while its guests stay near their sites and no other atom leaves its own by most of a bond. Other defects of the same atoms, such as swaps, weren't searched in full. Charge transition levels are thermodynamic, between the lowest shapes and spins found at each charge, and include the weakly screened energy of charging a sheet in vacuum. Of the band gaps, only the screened hybrid's and G₀W₀'s have that energy too, so a level just beyond another method's edge (a negative depth) can be inside a free sheet's gap. The screened hybrid's depths can be a few tenths of an eV too large, as its gap is mostly wider than G₀W₀'s and lacks spin–orbit coupling. A substrate or a dielectric would narrow the gap, and make donors and acceptors shallower. A carrier spreads over the cell if its mean weight on the outer half of the atoms is over 60% of that on all. A charge that is only such a carrier isn't counted, and a method that doesn't hold a charge has no value for its levels. A defect that is positive at mid-gap acts as a donor, and one that is negative as an acceptor, while a neutral one may still be a deep trap. There two charges are given where a level lies within 0.1 eV, and a neutral defect's spread carrier counts as given up. The screening length is 2π times the in-plane polarisability. One-electron levels are Kohn–Sham eigenvalues above that method's valence band, aligned by the far atoms with no charge correction. They're among the ten bands on either side of the last filled one, less those that spread over the cell. Without spin or spin–orbit coupling each holds two electrons. HSE06's solid reservoirs have r²SCAN+rVV10's cells, which are scaled to its own minimum unless they hold layers, chains or molecules. In a limit that is rich in one of the host's elements, the monolayer sets the other's, and no further compound is considered. A method in which the monolayer is unstable against its elements has no such limits. Heights count from the bent sheet, and nearest atoms are in Å from the defect's middle, with z along the normal. Moments are Hirshfeld's. A small v is a vacancy.", "notes": ["In HSE06 and r²SCAN+rVV10 neutral C_i is metastable, since the same atoms are lower as another defect, which is described at the end. No barrier between them was calculated, and no other neutral value is of that form.", "At the charge -1, HSE06 didn't hold a further electron at the defect, though a run held it with the same atoms as another defect.", "In r²SCAN+rVV10 the level to the charge -2 lies well inside the conduction band, and isn't listed.", "In the screened hybrid the charge +2 is stable over less than 0.15 eV, which is within the method's error."], "host_values": {"lattice_constants_Å": {"HSE06": [3.096], "r²SCAN+rVV10": [3.107], "rev-vdW-DF2": [3.11]}, "bonds_in_HSE06_Å": {"W–S": [2.39]}, "band_gap_eV": {"HSE06": 2.55, "screened hybrid": 3.12, "r²SCAN+rVV10": 2.11, "rev-vdW-DF2": 1.87, "r²SCAN+rVV10 with spin–orbit coupling": 1.76}, "valence_band_from_the_vacuum_eV": {"HSE06": -6.03, "screened hybrid": -6.36, "r²SCAN+rVV10": -5.87, "rev-vdW-DF2": -5.84, "r²SCAN+rVV10 with spin–orbit coupling": -5.65}, "static_screening_length_in_r²SCAN+rVV10_Å": 36.9, "formation_energy_eV_per_formula_unit": {"HSE06": -2.7, "r²SCAN+rVV10": -2.5, "rev-vdW-DF2": -2.45}}, "formation_energy_when_neutral_eV": {"caution": "Some of these results are doubtful; see the notes after them.", "from graphite": {"HSE06": 5.78, "r²SCAN+rVV10": 5.6, "rev-vdW-DF2": 5.3}, "notes_on_the_results": {"caution": ["At the charge 0 the same atoms were 2.2 eV lower as another defect, in HSE06, which isn't counted."]}}, "energy_released_as_the_free_neutral_atom_joins_the_sheet_eV": {"HSE06": 1.91, "r²SCAN+rVV10": 2.11, "rev-vdW-DF2": 2.52}, "charge_with_the_Fermi_level_at_mid_gap": {"HSE06": "0", "screened hybrid": "0", "r²SCAN+rVV10": "0", "rev-vdW-DF2": "0"}, "charges_stable_within_the_gap": {"HSE06": [1, 0], "screened hybrid": [2, 1, 0]}, "charge_transition_levels": [{"transition": "(+2/+1)", "caution": "Some of these results are doubtful; see the notes after them.", "from_the_vacuum_eV": {"HSE06": -6.22, "screened hybrid": -6.23, "r²SCAN+rVV10": -6.19, "rev-vdW-DF2": -6.2, "r²SCAN+rVV10 with spin–orbit coupling": -6.18}, "above_the_valence_band_eV": {"HSE06": -0.19, "screened hybrid": 0.13, "r²SCAN+rVV10": -0.32, "rev-vdW-DF2": -0.36, "r²SCAN+rVV10 with spin–orbit coupling": -0.53}, "below_the_conduction_band_eV": {"HSE06": 2.74, "screened hybrid": 2.99, "r²SCAN+rVV10": 2.43, "rev-vdW-DF2": 2.23, "r²SCAN+rVV10 with spin–orbit coupling": 2.29}, "notes_on_the_results": {"caution": ["At the charge +2 the same atoms were 0.9 eV lower as another defect, in r²SCAN+rVV10's rough search, which isn't counted. At the charge +1 the same atoms were 2.1 eV lower as another defect, in r²SCAN+rVV10's rough search, which isn't counted."]}}, {"transition": "(+1/0)", "caution": "Some of these results are doubtful; see the notes after them.", "from_the_vacuum_eV": {"HSE06": -5.79, "screened hybrid": -5.8, "r²SCAN+rVV10": -5.91, "rev-vdW-DF2": -6.06, "r²SCAN+rVV10 with spin–orbit coupling": -5.92}, "above_the_valence_band_eV": {"HSE06": 0.24, "screened hybrid": 0.56, "r²SCAN+rVV10": -0.04, "rev-vdW-DF2": -0.22, "r²SCAN+rVV10 with spin–orbit coupling": -0.27}, "below_the_conduction_band_eV": {"HSE06": 2.31, "screened hybrid": 2.56, "r²SCAN+rVV10": 2.15, "rev-vdW-DF2": 2.09, "r²SCAN+rVV10 with spin–orbit coupling": 2.03}, "notes_on_the_results": {"caution": ["At the charge +1 the same atoms were 2.1 eV lower as another defect, in r²SCAN+rVV10's rough search, which isn't counted. At the charge 0 the same atoms were 2.2 eV lower as another defect, in HSE06, which isn't counted."]}}], "agreement_of_the_methods": "HSE06, r²SCAN+rVV10 and rev-vdW-DF2 agree on the sign of the formation energy from the elements, and span 0.48 eV, or 8% of the largest. HSE06, screened hybrid, r²SCAN+rVV10 and rev-vdW-DF2 agree on its charge at mid-gap. From the vacuum, the 4 functionals' (+2/+1) levels span 0.04 eV, or 2% of HSE06's gap. From the vacuum, the 4 functionals' (+1/0) levels span 0.27 eV, or 11% of HSE06's gap.", "states": [{"charge": 2, "method": "HSE06", "net_spin_μB": 0, "structure": "One C lies 1.23 Å from the sheet's middle plane, bridging two atoms, with 2 S at 1.67 and 1.81 Å and 3 W at 1.93, 2.42 and 2.85 Å. Of the host's atoms, these have drawn apart: S–W from 2.39 to 3.28 Å.", "Bader_charges_e": ["C -0.90"], "one_electron_levels_in_the_gap_eV": {"HSE06": ["1.55: empty, 54% on W, 36% on S, 10% on C", "1.71: empty, 54% on W, 39% on S, 7% on C", "1.91: empty, 47% on S, 43% on W, 10% on C", "2.24: empty, 51% on S, 47% on W", "2.34 (×2): empty, 55% on W, 44% on S"], "r²SCAN+rVV10 with spin–orbit coupling": ["0.89 (×2): empty", "1.03 (×2): empty", "1.23 (×2): empty", "1.55 (×2): empty", "1.61 (×2): empty", "1.70 (×2): empty"]}, "charge_correction_eV": 3.28, "nearest_atoms": ["C 0.00 0.00 1.26", "S 0.59 1.35 2.05", "S -0.88 -1.51 1.73", "W 0.67 -0.97 -0.27", "W -0.92 1.95 0.15", "S 2.19 -1.73 1.43", "S -2.56 1.07 1.66", "W -2.48 -0.74 0.05", "S 0.63 1.06 -1.51", "W 2.15 1.92 0.11", "S -1.04 -1.68 -1.69"], "next_states_found": [{"higher_by_eV": {"HSE06": 0.04}, "net_spin_μB": 0, "structure": "One C lies 0.75 Å from the sheet's middle plane, in a hollow, with 2 S at 1.80 Å and 3 W at 1.94 and 2.20 (×2) Å."}]}, {"charge": 1, "method": "HSE06", "net_spin_μB": 1, "structure": "One C lies 1.23 Å from the sheet's middle plane, in a hollow, with 2 S at 1.73 Å and 3 W at 1.98 and 2.64 (×2) Å. Of the host's atoms, these have drawn apart: S–W from 2.39 to 3.08 Å (×2).", "largest_moments_μB": ["W 0.66"], "Bader_charges_e": ["C -0.82"], "one_electron_levels_in_the_gap_eV": {"HSE06": ["0.25: up, filled, 62% on W, 35% on S", "2.06: up, empty, 54% on W, 43% on S", "2.34: up, empty, 50% on W, 49% on S", "2.43: up, empty, 49% on S, 49% on W", "1.78: down, empty, 59% on W, 37% on S", "2.16: down, empty, 53% on W, 45% on S", "2.35: down, empty, 50% on W, 49% on S"], "r²SCAN+rVV10 with spin–orbit coupling": ["0.22: filled", "1.11: empty", "1.36: empty", "1.46: empty", "1.61 (×2): empty"]}, "charge_correction_eV": 0.83, "nearest_atoms": ["C 0.00 0.00 1.19", "S -0.92 -1.31 1.86", "S 0.67 1.45 1.86", "W 0.86 -0.49 -0.52", "W -0.81 2.25 0.06", "W -2.35 -0.42 0.06", "S 2.29 -1.32 1.28", "S -2.42 1.40 1.63", "S -0.93 -1.36 -1.70", "S 0.72 1.49 -1.71", "W 2.25 2.21 -0.01", "W -0.79 -3.05 -0.01"], "next_states_found": [{"higher_by_eV": {"HSE06": 0.16}, "net_spin_μB": 1, "structure": "One C lies 0.95 Å from the sheet's middle plane, bridging two atoms, with 2 S at 1.73 and 1.77 Å and 3 W at 1.99, 2.26 and 2.51 Å. Of the host's atoms, these have drawn apart: S–W from 2.39 to 3.18 Å. The sheet bends by 0.1 Å across the cell."}, {"higher_by_eV": {"HSE06": 0.2}, "net_spin_μB": 1, "structure": "One C lies 1.38 Å from the sheet's middle plane, bridging two atoms, with 2 S at 1.66 and 1.81 Å and 2 W at 1.98 and 2.40 Å. Of the host's atoms, these have drawn apart: S–W from 2.39 to 3.24 Å."}]}, {"charge": 0, "method": "HSE06", "net_spin_μB": 0, "structure": "One C lies in the sheet's middle plane, in a hollow, with 3 W at 1.99 Å.", "Bader_charges_e": ["C -0.73"], "one_electron_levels_in_the_gap_eV": {"HSE06": [], "r²SCAN+rVV10 with spin–orbit coupling": []}, "nearest_atoms": ["C 0.00 0.00 0.00", "W 1.72 -1.00 0.00", "W 0.00 1.99 0.00", "W -1.73 -0.99 0.00", "S 1.59 0.92 -1.57", "S 1.59 0.92 1.57", "S 0.00 -1.83 1.57", "S 0.00 -1.83 -1.57", "S -1.59 0.92 1.57", "S -1.59 0.92 -1.57", "W 3.13 1.81 0.00", "W 0.00 -3.61 0.00", "W -3.13 1.81 0.00"], "next_states_found": [{"higher_by_eV": {"HSE06": 0.83}, "net_spin_μB": 0, "structure": "One C lies 1.28 Å from the sheet's middle plane, in a hollow, with 2 S at 1.74 Å and 3 W at 1.98 and 2.67 (×2) Å. Of the host's atoms, these have drawn apart: S–W from 2.39 to 3.11 Å (×2). The sheet bends by 0.1 Å across the cell."}]}], "lowest_neutral_shapes_of_the_search": [{"method": "r²SCAN+rVV10, roughly, in the small cell", "above_the_lowest_eV": 0.0, "net_spin_μB": 0, "structure": "One C lies in the sheet's middle plane, in a hollow, with 3 W at 1.99 Å."}, {"method": "r²SCAN+rVV10, roughly, in the small cell", "above_the_lowest_eV": 0.85, "net_spin_μB": 0, "structure": "One C lies 1.31 Å from the sheet's middle plane, in a hollow, with 2 S at 1.74 Å and 3 W at 1.99, 2.65 and 2.71 Å. Of the host's atoms, these have drawn apart: S–W from 2.39 to 3.12 Å and S–W from 2.39 to 3.13 Å."}, {"method": "r²SCAN+rVV10, roughly, in the small cell", "above_the_lowest_eV": 1.02, "net_spin_μB": 0, "structure": "One C lies 0.96 Å from the sheet's middle plane, bridging two atoms, with 2 S at 1.72 and 1.79 Å and 3 W at 2.02, 2.34 and 2.62 Å. Of the host's atoms, these have drawn together: W–W from 3.11 to 2.72 Å. Of the host's atoms, these have drawn apart: S–W from 2.39 to 3.32 Å."}], "the_same_neutral_atoms_as_another_defect": {"lower_by_eV": {"HSE06": 2.25, "r²SCAN+rVV10": 2.19}, "method": "HSE06", "net_spin_μB": 0, "structure": "One S lies 1.02 Å outwards and 0.58 Å sideways from a site of S, with 1 C at 1.65 Å and 1 W at 2.73 Å. From it, that site's other neighbours are 2 W at 3.42 Å. One C lies 0.41 Å inwards and 0.21 Å sideways from a site of S, with 1 S at 1.65 Å and 3 W at 2.09 (×2) and 2.21 Å."}, "run_times": ["r²SCAN+rVV10 single point in our DFT code (48 atoms): 15 s on 4 vCPUs (AMD EPYC).", "r²SCAN+rVV10 rough relaxations of the search, up to eight in turn, in our DFT code, 18 runs (49 atoms): 69 to 1,532 s each on 4 vCPUs (AMD EPYC 9755).", "relaxations with a learned potential, and not DFT (49 atoms): 5 s on one shared H100.", "r²SCAN+rVV10 single point in our DFT code, 5 runs (108 to 109 atoms): 39 to 118 s each on 16 vCPUs (AMD EPYC 9755, Intel Xeon).", "r²SCAN+rVV10 relaxation in our DFT code, 14 runs (109 atoms): 72 to 378 s each on 16 vCPUs (AMD EPYC 9755, Intel Xeon 6975P-C).", "HSE06 single point in our DFT code (108 atoms): 9 s on one H200.", "HSE06 relaxation in our DFT code, 11 runs (109 atoms): 11 to 38 s each on one H100.", "r²SCAN+rVV10 search for a lower electronic state in our DFT code, 5 runs (109 atoms): 231 to 363 s each on 16 vCPUs (AMD EPYC 9755, Intel Xeon 6975P-C).", "HSE06 search for a lower electronic state in our DFT code, 5 runs (109 atoms): 27 to 45 s each on one H100.", "screened hybrid single point in our DFT code (108 atoms): 482 s on 16 vCPUs (AMD EPYC).", "screened hybrid single point with a search for a lower electronic state in our DFT code, 3 runs (109 atoms): 30 to 69 s each on one H100.", "rev-vdW-DF2 single point in our DFT code (108 atoms): 51 s on 16 vCPUs (AMD EPYC 9755).", "rev-vdW-DF2 relaxation with a search for a lower electronic state in our DFT code, 3 runs (109 atoms): 87 to 279 s each on 16 vCPUs (AMD EPYC 9755).", "r²SCAN+rVV10 spin–orbit single point in our DFT code (108 atoms): 10 s on one H100.", "r²SCAN+rVV10 spin–orbit single point with a search for a lower electronic state in our DFT code, 3 runs (109 atoms): 19 to 29 s each on one H100."]}